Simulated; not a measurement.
{"formula": "MgCdZn2Se4", "space_group": "I-42m", "property": "point defect", "of": {"defect": "Al on Zn's site"}, "method": {"name": "HSE06 supercell at one k-point, with the atoms held where r²SCAN+rVV10 left them after a search in PBEsol, and corrected for its size", "program": "VASP 6.6.1, with our DFT code for the band gap and the permittivities, and pydefect 0.10.1 for the correction"}, "notes": ["Charges from +1 to −1 were calculated, in a supercell of 48 atoms whose images lie 10.9 Å apart. There, at one mean-value k-point, away from Γ, VASP relaxed eleven defect structures with PBEsol, and then, with r²SCAN+rVV10, the best at each charge that the defect held. A relaxation stops, often at its first step in the second functional, once it is predicted to gain under 4 meV more in the first or 8 meV in the second, and that gain is counted. One that runs out of steps may have up to 50 meV left. The size correction (after Kumagai and Oba) uses a static permittivity of 8.7 to 8.8 by axis.", "Only the nearest neighbours are listed, so longer bonds may be left out.", "The remaining notes are on the crystal's structure and ground state.", "The gap in r²SCAN+rVV10 is typically 20 to 30% too narrow, by our tests."], "caution": "Some of these results are doubtful; see the notes after them.", "values": {"host_band_gap_eV": 2.43, "stable_charges": [1, 0], "transition_levels": [{"charges": "+1/0", "above_valence_band_eV": 2.4, "below_conduction_band_eV": 0.03, "kind": "shallow donor"}]}, "structure": {"cell": {"a": 5.795, "c": 11.774}, "sites": [["Mg", "2a", 0, 0, 0], ["Cd", "2b", 0, 0, 0.5], ["Zn", "4d", 0, 0.5, 0.25], ["Se", "8i", 0.2438, 0.2438, 0.1343]], "relaxed_in": "r²SCAN+rVV10", "starting_structure": "a calculated one from the Alexandria database"}, "ground_state": {"method": "r²SCAN+rVV10", "program": "our DFT code", "energy_above_hull_meV_per_atom": 22, "magnetic_order": "none"}, "notes_on_the_results": {"notes": ["VASP then ran HSE06 on two of the defect's structures and on the perfect cell, with the atoms held. Those are the states that were stable in r²SCAN or might become so, and the hybrid hasn't tested any other charge. The valence-band top is the perfect cell's highest level, moved by r²SCAN's step from its k-point to the true top, and the gap of 2.4 eV is HSE06's by our DFT code.", "As the Fermi level rises through the gap, the defect's charge goes from +1 to 0. (+1/0) is shallow: no deeper state of its electron was found, and a hydrogen-like model with a calculated band mass of 0.16 free-electron masses binds it by roughly 0.028 eV. No negative state was found to be stable in the gap.", "Counting from the valence-band top, the study from r²SCAN+rVV10's energies, in the same gap, has (+1/0) shallow, about 0.028 eV from the conduction-band bottom by a hydrogen-like model.", "At a charge of +1, it has 4 Se at 2.41 Å, where Zn had 4 Se at 2.46 Å.", "In HSE06 some of the charge is in a band at a charge of 0, so that state is left out.", "These further numbers aren't settled. A state at a charge of 0 isn't counted, since some of the charge is in a band. If it is counted, then by HSE06's own states, at +1 and 0, (+1/0) lies 0.81 eV inside the conduction band. The energy of so spread an electron depends on the cell. At its one k-point, the perfect crystal's lowest empty level lies 1.20 eV above the conduction-band bottom, and the electron gains up to 0.11 eV by exchange with itself.", "A shallow level's depth isn't the hybrid's own, since the model takes its mass and permittivity from the study in r²SCAN. HSE06 often makes so wide a gap too narrow, by a few tenths of an eV or, in the widest, by over 2 eV, so levels may lie further from one edge or both than is given, and one just inside the true gap may be missed."], "on_the_method": {"known_error": "Twenty donors' levels were 0.13 eV from measured ones on average, but the eight deeper than 0.1 eV were 0.3 off and the worst 1.2."}}, "run_times": {"this_property": ["Our DFT code, r²SCAN single point, 2 runs (8 atoms): 9 s (75 k-points) and 13 s (200 k-points) on 4 vCPUs (AMD EPYC).", "Our DFT code, r²SCAN single point with band energies, 2 runs (8 atoms, 75 k-points): 9 s (bands at 3 k-points) and 21 s (bands at 49 k-points) on 4 vCPUs (AMD EPYC).", "Our DFT code, HSE06 single point with band energies (8 atoms, 75 k-points, bands at 1 k-point): 51 s on 16 vCPUs (AMD EPYC).", "Our DFT code, r²SCAN single point with band energies (8 atoms, 5×5×5 k-mesh, bands at 4 k-points): 11 s on 4 vCPUs (AMD EPYC).", "Our DFT code, r²SCAN DFPT Γ-point phonons, permittivity and Born charges with their ground state (8 atoms, 75 k-points, 6×6×6 k-mesh for the density and further k-points of its own for the field's response): 40 s on 16 vCPUs (AMD EPYC).", "pydefect, finite-size charge corrections, 12 runs: 2 to 3 s each on 4 vCPUs (AMD EPYC), summing to 30 s.", "Its runs, timed or not, include those on the perfect crystal, and the semilocal search for the defect's structures."]}}